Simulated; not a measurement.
{"formula": "La2HfO5", "space_group": "C2/c", "property": "effective masses", "method": {"name": "r²SCAN without spin–orbit coupling or phonons, as the bare bands' conductivity masses, averaged over each edge's carriers at 300 K", "program": "The DFT code and BoltzTraP2 26.3.1", "known_error": "In our tests against HSE06 with spin–orbit coupling, r²SCAN's mean masses were 8% off for the electrons of 12 semiconductors and 13% off for the holes of nine, which were mostly too light."}, "notes": ["A carrier's mass is the harmonic mean over directions.", "The distance to the next band is the least at one k-point, among the states within 0.1 eV of the edge.", "Coordinates of k are in the reciprocal axes of the conventional cell.", "The remaining notes are on the crystal's structure and ground state.", "The gap in r²SCAN is typically 20 to 30% too narrow, by our tests."], "caution": "The crystal's structure or ground state is in some doubt; see the notes after the results.", "values": {"electron_mass_mₑ": 0.88, "electron_masses_by_direction_mₑ": {"at 5° from the normal to the bc plane": 0.56, "along b": 0.96, "at 5° from c": 1.7}, "electron_density_of_states_mass_mₑ": 0.93, "effective_density_of_conduction_states_at_300_K_per_cm3": 2.3e+19, "conduction_bottom_at": "Γ", "distance_to_the_next_conduction_band_eV": 0.61, "hole_mass_mₑ": 2.7, "hole_masses_by_direction_mₑ": {"along [10−1]": 1.4, "along b": 3.4, "at 23° from [101]": 10}, "hole_density_of_states_mass_mₑ": 6.5, "effective_density_of_valence_states_at_300_K_per_cm3": 4.2e+20, "valence_top_at": "near k = (0.26, 0, 0.33)", "distance_to_the_next_valence_band_eV": 0.0}, "structure": {"cell": {"a": 11.718, "b": 5.624, "c": 7.889, "beta": 110.5}, "sites": [["La", "8f", 0.1712, 0.4739, 0.3325], ["Hf", "4a", 0, 0, 0], ["O", "4e", 0, 0.1319, 0.25], ["O", "8f", 0.1367, 0.2475, 1.0347], ["O", "8f", 0.1473, 0.2409, 0.6031]], "relaxed_in": "r²SCAN", "starting_structure": "a calculated one from the Materials Project"}, "ground_state": {"method": "r²SCAN", "program": "dft", "energy_above_hull_meV_per_atom": 49, "magnetic_order": "none"}, "notes_on_the_results": {"notes": ["The remaining notes are on the crystal's structure and ground state.", "The crystal's relaxation moved far from the starting structure.", "Another structure of this formula, one from the Materials Project in space group Pnma, lies 22 meV per atom below the crystal."]}, "run_times": {"this_property": ["r²SCAN single point with band energies, 5 runs (16 atoms, 45 k-points): from 12 s (bands at 72 k-points) to 34 s (bands at 320 k-points) on 16 vCPUs (AMD EPYC), summing to 2.1 min.", "r²SCAN single point with band energies, 2 runs (16 atoms, 45 k-points): 10 s (bands at 1 k-point) and 21 s (bands at 33 k-points) on 4 vCPUs (AMD EPYC).", "BoltzTraP2, band interpolation and Boltzmann transport (16 atoms, 8 bands, 615 irreducible k-points): 39 s on 4 vCPUs (AMD EPYC).", "Together these used 39 vCPU-minutes."]}}